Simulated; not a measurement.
{"step": "Mo(NH3)Br2* → Mo(NH3)Br* + Br*", "face": "β-Mo₂N(001)", "about": "Part of a network of reactions for the thermal atomic layer deposition of Mo2N on itself. The slab was cut from the crystal at rev-vdW-DF2's lattice (a = 4.244, c = 7.987 Å), and is 10.3 Å thick, with its lowest 67% of atoms held and Mo and N outermost. In rev-vdW-DF2 it had the lowest surface energy of 12 endings with the film's own formula, of 8 low-index faces that aren't polar, each in its smallest cell. In rev-vdW-DF2's tests of this slab with Cl, CO and an adatom, a finer k-mesh than the energies' moved an energy of adsorption by up to 0.03 eV (1.3%), a wider cell (where the site was the same) by 0.01 eV (0.4%), and more held layers by 0.01 eV (0.6%), where the percentages are of those energies' mean size. In rev-vdW-DF2 3.5% of the bulk crystal's phonon modes are imaginary, down to 125i cm⁻¹, so it may distort, though this slab didn't. By that functional's static energies this ending would take up more N wherever the film is stable, so a lone fragment here binds to a face that would probably be partly covered. Vibrations are taken on a rigid slab, so by the reduced mass the stretch of a bond to one of its N, other than H's, can be a quarter or more too low. The film is taken to be this form of the crystal, though it may grow in another, or be amorphous.", "method": "Plane-wave PAW DFT in our DFT code. rev-vdW-DF2 made the structures and vibrations, from starts that learned potentials proposed, and r²SCAN+rVV10, optB88-vdW and RPBE are single points on those structures. optB88-vdW is close kin to rev-vdW-DF2, so their agreement shows little, and RPBE has no dispersion, so it binds large fragments too weakly. A star marks what is adsorbed. Each fragment is alone in its cell on a clean face, where a film that grows is crowded and rough. Energies are electronic, with no zero-point energy unless they say so. The slab is Mo72N36, with its lowest 72 atoms held, in a cell of 1.08 nm² by 27.5 Å, with a dipole correction. Its k-mesh is 2×2 shifted for structures and 3×3 shifted for energies, which are extrapolated from a Gaussian smearing of 0.2 eV. Each energy had a search for lower electronic states. rev-vdW-DF2's also tested for a magnet, and the other methods have spin only where it found one. Wavenumbers are with the slab held still, so by the reduced mass the stretch of a bond to one of its atoms is too low, by up to about half where that atom is much the lighter. Reactants and products are each at their lowest found, and apart, from runs that aren't among those timed here. Atoms count as bonded within 1.22 times the sum of their covalent radii plus 0.1 Å, and hollows of different stacking aren't told apart.", "search": "The learned potential PET-MAD began 18 scans and 40 guesses with the bonds half made, and refined the lowest, which it also tried at 24 other places. Another learned potential climbed from 32 copies of the lowest tops. DFT tried 3 of the lowest paths, and a lower one may exist. Moves between sites and conformers are taken to be faster than the step. One calculator jumped between all these structures, which is the likely cause of any warning on its trajectory's energy.", "known_errors": ["Against 15 barriers of small molecules on Ru, Rh, Ir and NiAl, derived from measurements (three are those of functionals that match molecular beams, one of them RPBE), the mean absolute error was 0.41 eV (46% of the mean size) in rev-vdW-DF2, 0.50 (55%) in r²SCAN+rVV10, 0.35 (39%) in optB88-vdW and 0.16 (18%) in RPBE. On average rev-vdW-DF2 put the 7 from the gas 0.56 eV (77%) too low, the 5 splittings on the surface 0.29 eV (31%) too low and the 3 recombinations 0.28 eV (22%) too high. In rev-vdW-DF2, 29 differences between them of over 0.2 eV (0.87 on average) were 58% off, and 86% had the right sign. So rev-vdW-DF2 missed our pass mark (0.2 eV and 25%, with differences under 50% off and 85% right in sign). RPBE met it. Trends between faces are barely tested. No measured case had a halogen, a precursor or a large ligand, or was on Mo or a silicide.", "In all 26 whole reactions that were checked against tabulated enthalpies (of metal halides, carbonyls and RuO₄), all four methods put the way from the gaseous precursor to the film too far uphill, by a mean 1.6 to 1.9 eV a molecule (47% to 57% of the mean size). Their spread doesn't show this error, and how it's shared among the steps is unknown.", "A random 162 steps were searched again on PET-MAD alone, about three times as hard and from another seed. In rev-vdW-DF2 its top was over 0.1 eV lower (about 14% of a typical barrier) in 24, and that much higher in 11. Only 10 of the lower ones were converged saddles that lead to the products, and those were at most 0.5 eV lower.", "As a test of the program alone, VASP made r²SCAN+rVV10 single points on the same structures for 1099 steps of smaller fragments without spin. Its barriers differed from our DFT code's by a mean 0.004 eV (0.6% of their mean size), and by at most 0.03."], "outcome": "The top is a saddle that was converged on DFT's forces, with a negative curvature along its mode. DFT relaxations from its two sides gave the structures before and after it. Those could stop at 0.05 eV/Å, so either may be a shelf and no true minimum.", "top_above_the_reactants_eV": {"r²SCAN+rVV10": 0.56, "optB88-vdW": 0.58, "RPBE": 0.59}, "reaction_energy_eV": {"rev-vdW-DF2": 0.09, "r²SCAN+rVV10": 0.18, "optB88-vdW": 0.18, "RPBE": 0.25, "range": "0.16 eV, 91% of their mean size (0.09 eV without RPBE)", "signs": "agree"}, "rates": {"about": "By transition-state theory, at kT/h over the highest in free energy of the top and the two sides, with no tunnelling, diffusion or count of equivalent paths. Where two fragments meet, a constant is per site, and is to be multiplied by both coverages. The adsorbate's atoms vibrate harmonically on a rigid slab, with imaginary modes and those under 50 cm⁻¹ raised to that, which understates the entropy of what is loosely bound.", "°C": [200, 300, 400], "forward": {"rev-vdW-DF2_zero_point_change_to_the_top_eV": -0.02, "rev-vdW-DF2_prefactor_over_the_top_at_300_°C_per_s": "6.1e+12", "log10_rate_constant_per_s": {"rev-vdW-DF2": [7.2, 8.2, 8.9], "r²SCAN+rVV10": [7.0, 8.0, 8.7], "optB88-vdW": [6.7, 7.8, 8.6], "RPBE": [6.6, 7.7, 8.5], "range": [0.6, 0.5, 0.4], "range_without_RPBE": [0.5, 0.4, 0.3]}}, "backward": {"rev-vdW-DF2_zero_point_change_to_the_top_eV": 0.01, "rev-vdW-DF2_prefactor_over_the_top_at_300_°C_per_s": "4.2e+11", "log10_rate_constant_per_s": {"rev-vdW-DF2": [6.8, 7.6, 8.2], "r²SCAN+rVV10": [7.5, 8.2, 8.7], "optB88-vdW": [7.2, 8.0, 8.5], "RPBE": [7.9, 8.5, 9.0], "range": [1.1, 0.9, 0.8], "range_without_RPBE": [0.7, 0.6, 0.5]}}}, "in_rev-vdW-DF2": {"apart": {"Mo(NH3)Br2*": "Mo to 4 Mo; Br to 1 Mo (×2)", "Mo(NH3)Br*": "Mo to 5 Mo; Br to 1 Mo", "Br*": "Br to 4 Mo"}, "along_the_path": {"before": {"eV_against_the_top_on_the_structures_mesh": -0.22, "parting_Mo1–Br2_Å": 2.58, "bonded": "Mo to 4 Mo; Br to 1 Mo (×2)"}, "top": {"eV_against_the_top_on_the_structures_mesh": 0.0, "parting_Mo1–Br2_Å": 3.07, "bonded": "Mo to 4 Mo; Br to 1 Mo (×2)"}, "after": {"eV_against_the_top_on_the_structures_mesh": -0.41, "parting_Mo1–Br2_Å": 4.0, "bonded": "Mo to 5 Mo; Br to 3 Mo; Br to 1 Mo"}}, "at_the_top": {"bonds_to_the_slab_Å": {"Mo1–Mo(s)": [2.36, 2.64, 2.81, 2.84], "Br2–Mo(s)": [2.64], "Br3–Mo(s)": [2.64]}, "own_bonds_Å": {"Mo1–Br2": 3.07, "Mo1–Br3": 2.64, "Mo1–N4": 2.26, "N4–H5": 1.02, "N4–H6": 1.03, "N4–H7": 1.02}, "bader_charge_e": -0.49, "bader_charges_e": {"Mo1": 0.52, "Br2": -0.57, "Br3": -0.54, "N4": -1.06, "H5": 0.39, "H6": 0.38, "H7": 0.39}, "work_function_eV": {"clean": 4.15, "with_it": 3.51}, "d_band_centre_of_the_bonded_atoms_when_clean_eV": -0.3, "largest_move_of_a_slab_atom_Å": 0.16, "wavenumbers_cm-1": "70i 45 55 59 89 120 128 133 142 166 182 185 362 581 611 1176 1579 1585 3329 3434 3451", "structure_Å": "Mo1 0.00 0.00 1.38; Br2 2.44 1.70 2.16; Br3 -1.50 -1.93 2.39; N4 -0.42 0.88 3.43; H5 -0.18 1.88 3.43; H6 0.13 0.43 4.17; H7 -1.41 0.78 3.66; Mo(s) 1.62 1.23 -0.30; Mo(s) -1.44 -1.78 -0.24; Mo(s) -1.36 1.15 -0.16; Mo(s) 1.51 -1.77 -0.25"}}, "run_times": ["a search for a fragment's poses with the learned potential PET-MAD (115 atoms): 972 s on 16 vCPUs (Intel Xeon).", "a search for a step's saddles with the learned potential PET-MAD (115 atoms): 1,036 s on 16 vCPUs (AMD EPYC).", "rev-vdW-DF2 search for a saddle and its ends in our DFT code, with the learned potential PET-MAD choosing the steps, 2 runs (115 atoms): 973 to 1,248 s each on 16 vCPUs (AMD EPYC).", "rev-vdW-DF2 relaxation of a slab in our DFT code (108 atoms): 56 s on 16 vCPUs (AMD EPYC).", "rev-vdW-DF2 single point on a slab in our DFT code, with a search for lower electronic states, 3 runs (108 to 115 atoms): 31 to 1,487 s each on 16 vCPUs (AMD EPYC, Intel Xeon).", "r²SCAN+rVV10 single point on a slab in our DFT code, with a search for lower electronic states, 2 runs (108 to 115 atoms): 227 to 322 s each on 16 vCPUs (AMD EPYC).", "optB88-vdW single point on a slab in our DFT code, with a search for lower electronic states, 2 runs (108 to 115 atoms): 95 to 119 s each on 16 vCPUs (Intel Xeon).", "RPBE single point on a slab in our DFT code, with a search for lower electronic states, 2 runs (108 to 115 atoms): 59 to 122 s each on 16 vCPUs (AMD EPYC, Intel Xeon).", "searches for saddles and their ends with a learned potential, and not DFT (115 atoms): 25 s on one shared H100.", "rev-vdW-DF2 force constants of an adsorbate by finite differences in our DFT code, 2 runs (115 atoms): 446 to 978 s each on 16 vCPUs (AMD EPYC)."]}